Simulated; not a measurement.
{"formula": "TlZrPS5", "space_group": "P-1", "property": "spin–orbit splittings at the band edges", "method": {"name": "r²SCAN with spin–orbit coupling", "program": "dft", "known_error": "In our tests on 11 semiconductors with no atom heavier than tellurium, r²SCAN's split-off energies were typically 5% under the measured ones (in Carrier and Wei, arXiv:cond-mat/0403409), while its gaps are usually too narrow, and its spin splittings have had only one test against measurement (Sakano et al., arXiv:1205.3005)."}, "notes": ["The bands, and so the gap, were made self-consistent with spin–orbit coupling, with no atom moved.", "The crystal has an inversion, which with time reversal keeps every level twofold, so no band's spins are split.", "Coordinates of k are in the reciprocal axes of the conventional cell.", "The remaining notes are on the crystal's structure and ground state.", "The gap in r²SCAN+rVV10 is typically 20 to 30% too narrow, by our tests."], "values": {"r²SCAN_gap_without_the_coupling_eV": 1.89, "r²SCAN_gap_with_the_coupling_eV": 1.88, "valence_top_at": "near k = (0.42, −0.29, 0.17)", "conduction_bottom_at": "near k = (0.02, 0, −0.4)", "valence_spin_splitting_meV": 0, "valence_spin_splitting_coefficient_α_eV_Å": 0, "conduction_spin_splitting_meV": 0, "conduction_spin_splitting_coefficient_α_eV_Å": 0}, "structure": {"cell": {"a": 6.229, "b": 7.42, "c": 9.224, "alpha": 106.86, "beta": 97.42, "gamma": 91.41}, "sites": [["Tl", "2i", 0.2284, 0.1944, 0.4494], ["Zr", "2i", 0.0065, 0.7725, 0.0034], ["P", "2i", 0.2259, 0.6004, 0.2778], ["S", "2i", 0.1032, 0.4371, 0.8159], ["S", "2i", 0.1816, 0.9564, 0.8665], ["S", "2i", 0.2667, 0.6722, 0.504], ["S", "2i", 0.3575, 0.799, 0.1928], ["S", "2i", 0.3515, 0.3474, 0.1775]], "relaxed_in": "r²SCAN+rVV10", "starting_structure": "a guess, made by putting other elements into another crystal's structure, and relaxing or resizing it with learned potentials"}, "ground_state": {"method": "r²SCAN+rVV10", "program": "dft", "energy_above_hull_meV_per_atom": 0, "magnetic_order": "none"}, "notes_on_the_results": {"notes": ["Without the coupling, neither edge is a threefold level that lies clear of the other bands, so no split-off energy is given."]}, "run_times": {"this_property": ["r²SCAN single point (16 atoms, 24 k-points): 7 s on 4 vCPUs (AMD EPYC).", "r²SCAN single point (16 atoms, 112 k-points): 7 s on 16 vCPUs (AMD EPYC).", "r²SCAN single point with band energies, 2 runs (16 atoms, 24 k-points): 5 s (bands at 44 k-points) and 8 s (bands at 105 k-points) on 16 vCPUs (AMD EPYC).", "r²SCAN single point with band energies, 2 runs (16 atoms, 24 k-points, bands at 15 k-points): 8 s each on 4 vCPUs (AMD EPYC).", "r²SCAN+SOC single point with band energies (16 atoms, 24 k-points, with a search for the band edges over many further k-points): 10 s on 16 vCPUs (AMD EPYC).", "Together these used 9.5 vCPU-minutes."]}}